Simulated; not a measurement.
{"formula": "BaAg2RuF8", "space_group": "P2/m", "property": "electric field gradients and quadrupole couplings", "method": {"name": "r²SCAN", "program": "dft", "known_error": "In our tests on 74 crystals, none a known magnet or with a U, 83 quadrupole couplings lay typically 10% from the measured ones, but small ones can be far off, and in four salts with nearly degenerate d orbitals Fe's Mössbauer splittings were mostly 1.6 to 3 times too large."}, "notes": ["The gradients are for atoms at rest. Vzz is the tensor's principal value of largest size. A coupling is the size of eQVzz/h, for the isotope's tabulated quadrupole moment Q (Stone, IAEA, INDC(NDS)-0833, 2021). A site's number counts its element's sites in the structure's order.", "The gradients are those of the magnetic state, whose order, uneven filling of the orbitals or slight distortion can give a site a gradient or an asymmetry that the structure's symmetry forbids. Where it makes a site's atoms differ, the largest is given. An NQR line leaves out the hyperfine field of that order, which would split it.", "The remaining notes are on the crystal's structure and ground state.", "r²SCAN can choose the wrong magnetic order, or give one to a crystal that really has none."], "caution": "The crystal's structure or ground state is in some doubt; see the notes after the results.", "structure": {"cell": {"a": 4.468, "b": 7.69, "c": 5.519, "beta": 95.63}, "sites": [["Ag", "2i", 0, 0.253, 0], ["Ba", "1g", 0.5, 0, 0.5], ["Ru", "1h", 0.5, 0.5, 0.5], ["F", "2m", 0.0216, 0, 0.7555], ["F", "2n", 0.1402, 0.5, 0.2875], ["F", "4o", 0.3828, 0.3112, 0.7094]], "relaxed_in": "r²SCAN", "starting_structure": "a calculated one from the Alexandria database"}, "values": {"sites": {"Ag": {"Vzz_1e21_V_per_m2": 9.88, "asymmetry": 0.11}, "Ba": {"Vzz_1e21_V_per_m2": -14.8, "asymmetry": 0.69, "Vzz_axis": "at 37° to its shortest bond (to F)", "isotope": "137Ba", "quadrupole_coupling_size_MHz": 84.6, "highest_NQR_line_MHz": 45.5}, "Ru": {"Vzz_1e21_V_per_m2": 18.8, "asymmetry": 0.41, "isotope": "101Ru", "quadrupole_coupling_size_MHz": 209, "highest_NQR_line_MHz": 60.8}, "F1": {"Vzz_1e21_V_per_m2": 3.54, "asymmetry": 0.2}, "F2": {"Vzz_1e21_V_per_m2": 12.1, "asymmetry": 0.3}, "F3": {"Vzz_1e21_V_per_m2": 13.6, "asymmetry": 0.14}}}, "ground_state": {"method": "r²SCAN", "program": "dft", "energy_above_hull_meV_per_atom": 63, "magnetic_order": "antiferromagnetic", "kind_of_order_is_decided_in_this_method": false}, "notes_on_the_results": {"notes": ["The remaining notes are on the crystal's structure and ground state.", "The magnetic order is undecided, since the lowest states are too close to rank with confidence.", "The gap depends on the order: in r²SCAN and on the same k-points, another state, with a net moment of 2.0 μB per formula unit, has a gap that is 0.18 eV narrower.", "Without a U, the gap in r²SCAN of a compound with moments on an open d shell can be several times too narrow.", "The ground state leaves out spin–orbit coupling, which is strong on Ru, and can change or remove the moments, and with them the order and any gap."]}, "run_times": {"this_property": ["r²SCAN single point with electric field gradients (24 atoms, 112 k-points, spin-polarised): 53 s on 16 vCPUs (AMD EPYC)."]}}